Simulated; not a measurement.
{"step": "CNC(CH2)NC* → CH2CNC* + CN*", "covered_by": "O*, 10 in the cell, or 9.8 a nm²", "face": "Ru(0001)", "about": "Part of a network of reactions for the thermal atomic layer deposition of Ru on itself. The slab was cut from the crystal at rev-vdW-DF2's lattice (a = 2.711, c = 4.276 Å), and is 6.4 Å thick, with its lowest 50% of atoms held. In rev-vdW-DF2's tests of this slab with Cl, CO and an adatom, a finer k-mesh than the energies' moved an energy of adsorption by up to 0.01 eV (0.5%), a wider cell (where the site was the same) by 0.01 eV (0.6%), and more held layers by 0.07 eV (3.3%), where the percentages are of those energies' mean size.", "method": "Plane-wave PAW DFT in our DFT code. rev-vdW-DF2 made the structures and vibrations, from starts that learned potentials proposed, and r²SCAN+rVV10, optB88-vdW and RPBE are single points on those structures. optB88-vdW is close kin to rev-vdW-DF2, so their agreement shows little. RPBE has no dispersion, so it binds large fragments too weakly, to the slab and to each other. A star marks what is adsorbed. Energies are electronic, with no zero-point energy unless they say so. PET-MAD ran with D3 dispersion. The slab is Ru64, with its lowest 32 atoms held, in a cell of 1.02 nm² by 25 Å, with a dipole correction. Its k-mesh is 2×2 shifted for structures and 3×3 shifted for energies, which are extrapolated from a Gaussian smearing of 0.2 eV. Each energy had a search for lower electronic states. rev-vdW-DF2's also tested for a magnet, and the other methods have spin only where it found one. In a bond or a structure the slab's atoms are marked (s) and the layer's (l), and z is from the slab's highest atom under the layer alone. Atoms count as bonded within 1.22 times the sum of their covalent radii plus 0.1 Å, and hollows of different stacking aren't told apart. Wavenumbers are with the slab held still, so by the reduced mass the stretch of a bond to one of its atoms is too low, by up to about half where that atom is much the lighter. The layer is held still too, so the stretch of a heavy atom's bond to one of its light atoms can be several times too low. The layer's copies are spectators, and whatever the equation names is added to them. Every structure has that same count, which stay whole on the slab but are arranged anew, and its energy is taken against the layer alone, as its own search arranged it, which needn't be the lowest way. What is added can squeeze the spectators into the rest of a small cell, which can cost more than on a wide face at this coverage. Only a metal atom that is added, bare or in a complex, may bond to spectators, and not if one of its ligands is their like. Any other bond to one counts as another species, and so as another step. Whether such a layer would form, or last at a process's temperature, isn't tested here. Each reactant and product is at its lowest found, in a cell of its own with the whole layer.", "the_layer_alone_in_rev-vdW-DF2": {"copies_by_their_bonds": {"O to 3 Ru": 10}}, "search": "The learned potential PET-MAD began 18 scans and 40 guesses with the bonds half made, tried tops in 64 further arrangements of the spectators, and refined the lowest. DFT tried 2 of its lowest paths, and a lower one may exist. Moves between sites, of the spectators too, are taken to be faster than the step.", "known_errors": ["Against 15 barriers of small molecules on Ru, Rh, Ir and NiAl, derived from measurements (three are those of functionals that match molecular beams, one of them RPBE), the mean absolute error was 0.41 eV (46% of the mean size) in rev-vdW-DF2, 0.50 (55%) in r²SCAN+rVV10, 0.35 (39%) in optB88-vdW and 0.16 (18%) in RPBE. On average rev-vdW-DF2 put the 7 from the gas 0.56 eV (77%) too low, the 5 splittings on the surface 0.29 eV (31%) too low and the 3 recombinations 0.28 eV (22%) too high. In rev-vdW-DF2, 29 differences between them of over 0.2 eV (0.87 on average) were 58% off, and 86% had the right sign. So rev-vdW-DF2 missed our pass mark (0.2 eV and 25%, with differences under 50% off and 85% right in sign). RPBE met it. Trends between faces are barely tested. No measured case had a halogen, a precursor or a large ligand, or was on Mo or a silicide.", "That check is of clean faces. Among spectators only two values were checked, water's binding among O on Ru and CO's barrier to burning among O on Rh (with 0.44 of a layer, against the measured 0.5), and the mean absolute error was 0.18 eV (20% of the mean size) in rev-vdW-DF2, 0.33 (37%) in r²SCAN+rVV10, 0.18 (21%) in optB88-vdW and 0.27 (30%) in RPBE. These are too few for a pass.", "A lower arrangement may exist. A fragment that is no step's reactant has seldom had such a start.", "Of 161 random states and tops on covered faces, a search twice as long from another seed found one lower by over 0.1 eV for 29 (18%), by 1.12 eV at most, and only a higher one for 25. It found one for 1 of the 2 that had none.", "In 14 random cases with no spin in the narrower cells, VASP's r²SCAN+rVV10 gave the saddles' heights over their two ends within 0.008 eV of this program's on average (1.0% of their mean size), and 0.04 eV at worst."], "outcome": "The top is a saddle that was converged on DFT's forces, with a negative curvature along its mode. DFT relaxations from its two sides gave the structures before and after it. Those could stop at 0.05 eV/Å, so either may be a shelf and no true minimum.", "top_above_the_reactants_eV": {"covered": {"rev-vdW-DF2": 1.23, "r²SCAN+rVV10": 1.28, "optB88-vdW": 1.18, "RPBE": 1.16, "range": "0.12 eV, 10% of their mean size (0.10 eV without RPBE)"}, "clean": {"rev-vdW-DF2": 1.08, "r²SCAN+rVV10": 1.14, "optB88-vdW": 1.07, "RPBE": 1.06}}, "top_above_the_products_eV": {"covered": {"rev-vdW-DF2": 0.11, "r²SCAN+rVV10": 0.5, "optB88-vdW": -0.14, "RPBE": -0.67, "range": "1.17 eV, 330% of their mean size (0.64 eV without RPBE)"}, "clean": {"rev-vdW-DF2": 0.91, "r²SCAN+rVV10": 1.03, "optB88-vdW": 0.93, "RPBE": 1.0}}, "reaction_energy_eV": {"covered": {"rev-vdW-DF2": 1.12, "r²SCAN+rVV10": 0.78, "optB88-vdW": 1.31, "RPBE": 1.83, "range": "1.05 eV, 83% of their mean size (0.53 eV without RPBE)", "signs": "agree"}, "clean": {"rev-vdW-DF2": 0.17, "r²SCAN+rVV10": 0.11, "optB88-vdW": 0.14, "RPBE": 0.07}}, "rise_of_the_top_from_the_clean_face_eV": {"rev-vdW-DF2": 1.82, "r²SCAN+rVV10": 2.02, "optB88-vdW": 1.53, "RPBE": 1.3, "range": "0.72 eV, 43% of their mean size (0.49 eV without RPBE)", "signs": "agree"}, "rates": {"about": "By transition-state theory, at kT/h over the highest in free energy of the top and the two sides, with no tunnelling, diffusion or count of equivalent paths. Where two fragments meet, a constant is per site, and is to be multiplied by both coverages. The adsorbate's atoms vibrate harmonically on a rigid slab, with imaginary modes and those under 50 cm⁻¹ raised to that, which understates the entropy of what is loosely bound. They leave out the layer's own vibrations and the entropy of its arrangements.", "°C": [200, 300, 400], "forward": {"rev-vdW-DF2_zero_point_change_to_the_top_eV": -0.1, "rev-vdW-DF2_prefactor_over_the_top_at_300_°C_per_s": "6.5e+13", "log10_rate_constant_per_s": {"rev-vdW-DF2": [1.3, 3.3, 4.7], "r²SCAN+rVV10": [1.2, 3.5, 5.1], "optB88-vdW": [-0.8, 1.6, 3.3], "RPBE": [-6.3, -2.9, -0.5], "range": [7.6, 6.4, 5.6], "range_without_RPBE": [2.1, 1.9, 1.8]}}, "backward": {"rev-vdW-DF2_zero_point_change_to_the_top_eV": -0.03, "rev-vdW-DF2_prefactor_over_the_top_at_300_°C_per_s": "2.4e+14", "log10_rate_constant_per_s": {"rev-vdW-DF2": [13.0, 13.1, 13.1], "r²SCAN+rVV10": [9.2, 10.2, 10.9], "optB88-vdW": [13.0, 13.1, 13.1], "RPBE": [13.0, 13.1, 13.1], "range": [3.8, 2.9, 2.2], "range_without_RPBE": [3.8, 2.9, 2.2]}}}, "in_rev-vdW-DF2": {"apart": {"CNC(CH2)NC*": "C to 3 Ru; C to 1 Ru", "CN*": "C to 3 Ru; N to 2 Ru", "CH2CNC*": "C to 3 Ru (×2); N to 1 Ru; C to 1 Ru"}, "along_the_path": {"before": {"eV_against_the_top_on_the_structures_mesh": -1.12, "parting_C3–N7_Å": 1.4, "bonded": "C to 3 Ru; C to 1 Ru"}, "top": {"eV_against_the_top_on_the_structures_mesh": 0.0, "parting_C3–N7_Å": 2.31, "bonded": "C to 3 Ru; C to 1 Ru"}, "after": {"eV_against_the_top_on_the_structures_mesh": -0.05, "parting_C3–N7_Å": 2.89, "bonded": "C to 3 Ru; C to 1 Ru"}}, "at_the_top": {"bonds_to_the_slab_Å": {"C1–Ru(s)": [1.99, 2.12, 2.13], "C8–Ru(s)": [1.99]}, "own_bonds_Å": {"C1–N2": 1.27, "N2–C3": 1.23, "C3–C4": 1.32, "C4–H5": 1.08, "C4–H6": 1.09, "N7–C8": 1.18}, "bader_charge_e": -0.54, "bader_charges_e": {"C1": 0.31, "N2": -1.39, "C3": 0.68, "C4": 0.14, "H5": 0.13, "H6": 0.1, "N7": -1.18, "C8": 0.67}, "work_function_eV": {"the_layer_alone": 6.38, "with_it": 5.65}, "wavenumbers_cm-1": "204i 37 82 95 132 227 290 305 337 357 379 411 412 454 521 759 927 1015 1341 1568 1938 2050 3064 3184", "to_the_nearest_spectators_Å": ["C1–O(l) 2.97", "C8–O(l) 3.10", "C8–O(l) 3.11"], "structure_Å": "C1 0.00 0.00 1.39; N2 0.01 0.13 2.66; C3 0.01 0.75 3.73; C4 0.02 0.92 5.04; H5 0.01 1.92 5.46; H6 0.04 0.04 5.68; N7 0.00 2.94 3.01; C8 0.01 3.12 1.85; Ru(s) 1.29 0.86 -0.07; Ru(s) 0.01 -1.40 -0.03; Ru(s) -1.28 0.86 -0.07; Ru(s) 0.01 3.25 -0.14; O(l) 0.01 -2.97 1.19; O(l) -2.64 1.65 1.16; O(l) 2.65 1.65 1.15"}}, "notes": ["Where a top lies below the reactants or the products, the barrier is only the rise to the higher of those."], "run_times": ["a search for a fragment's layers with the learned potential PET-MAD (82 atoms): 707 s on 16 vCPUs (AMD EPYC).", "anneals by molecular dynamics, and relaxations with a learned potential, and not DFT (74 atoms): 107 s on one shared H100.", "relaxations with a learned potential, and not DFT (74 atoms): 1 s on one shared H100.", "rev-vdW-DF2 relaxation of a slab in our DFT code, 4 runs (74 atoms): 36 to 42 s each on 16 vCPUs (AMD EPYC).", "rev-vdW-DF2 single point on a slab in our DFT code, with a search for lower electronic states, 4 runs (74 to 82 atoms): 19 to 1,077 s each on 16 vCPUs (AMD EPYC, Intel Xeon).", "a search for a fragment's poses with the learned potential PET-MAD (72 atoms): 233 s on 16 vCPUs (AMD EPYC).", "a search for a step's saddles with the learned potential PET-MAD, 2 runs (72 to 82 atoms): 232 to 631 s each on 16 vCPUs (AMD EPYC).", "a search for a fragment's poses among spectators with the learned potential PET-MAD (82 atoms): 267 s on 16 vCPUs (AMD EPYC).", "rev-vdW-DF2 search for a saddle and its ends in our DFT code, with the learned potential PET-MAD choosing the steps (82 atoms): 746 s on 16 vCPUs (Intel Xeon).", "r²SCAN+rVV10 single point on a slab in our DFT code, with a search for lower electronic states, 2 runs (74 to 82 atoms): 116 to 265 s each on 16 vCPUs (AMD EPYC).", "optB88-vdW single point on a slab in our DFT code, with a search for lower electronic states, 2 runs (74 to 82 atoms): 38 to 195 s each on 16 vCPUs (AMD EPYC, Intel Xeon).", "RPBE single point on a slab in our DFT code, with a search for lower electronic states, 2 runs (74 to 82 atoms): 33 to 46 s each on 16 vCPUs (AMD EPYC).", "rev-vdW-DF2 force constants of an adsorbate by finite differences in our DFT code, 2 runs (82 atoms): 582 to 1,181 s each on 16 vCPUs (AMD EPYC, Intel Xeon)."]}